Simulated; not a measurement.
{"material": "amorphous Al₀.₉Er₀.₁O₁.₅ on InAlAs₂", "family": "amorphous insulators on silicon, germanium and other cubic channels", "design": {"channel": "InAlAs2", "host": "Al", "guest": "Er", "share": 0.1, "nitrogen": 0}, "what": "one periodic stack of amorphous Al₀.₉Er₀.₁O₁.₅ and InAlAs₂(001), with two interfaces", "formula": "Al83Er7In24As40O111", "method": "A stack is periodic, with two abrupt interfaces on InAlAs₂(001), and has no native oxide, interlayer, hydrogen or fixed charge. Both of the channel's faces end in Al and In. The insulator has just enough extra anions to take the electrons of the faces' cut bonds. The channel is an unstrained, ordered cell of eight atoms, and not a random alloy. The insulator was melted and quenched between the faces by the learned potential PET-MAD, with every mass set to 25 u, under restraints that keep the channel whole, its back bonds free of anions, the anions apart and the film unpolarised. Then r²SCAN relaxed it for up to about eight steps at one k-point, with the channel's inner planes held, and lined up the two sides by the potentials at their atoms. The insulator's edges are medians over 6 cells of the glass alone, which PET-MAD quenched and r²SCAN relaxed. They are from PBE0 with 1/ε∞ of exact exchange, in one snapshot of PET-MAD's zero-point and 300 K vibrations. The channel's edges are HSE06's at r²SCAN's lattice, with the valence edge raised as spin–orbit coupling raises r²SCAN's. The code is our DFT code, but for the channel's lattice and spin–orbit shift and the glass's ε∞, which are VASP's.", "check_against_measurements": {"summary": "This method failed its check, against internal photoemission from one group on 12 channels and photoemission from seven groups on silicon. Between channels, a change in the insulator's conduction edge over the channel's valence edge was 0.68 eV off (root mean square), where 0.5 was allowed and predicting no change gives 0.70. A change of insulator was 0.69 eV off for electrons, against 0.64, and 0.87 for holes, against 0.92. Without silica, both were about twice as far off as predicting no change. Against internal photoemission, the conduction edges of insulators other than silica lay 0.5 eV too low on silicon, on average, and 0.5 eV too high on germanium. Barriers for holes were 0.7 eV too high on average, and Al₂O₃'s and HfO₂'s on silicon 0.9 to 2.3 eV too high. Nine of the alloy channels weren't compared, SiGe among them. The channel's gap, which the barrier for electrons subtracts, is unchecked, as are the density, the permittivity and the bonds.", "properties": {}}, "known_limit": "Where our DFT code holds a lanthanide's 4f shell in the core, it uses pslibrary's PAW files with an added f projector. That projector was set by agreement with VASP, so a repeat in VASP isn't wholly independent.", "caveats": ["The potential feels no long-range field, and it sets where the ions near the interface end up, and so the interface's dipole. Melting eight pairs again in r²SCAN moved their mean barriers by up to 0.7 eV, and the standard errors leave that out.", "A stack has a gap if r²SCAN gives it over 0.3 eV at its one k-point. The others are averaged in, and the mean is unsound if they are the majority.", "The learned potential treated Er as Y. DFT has Er with its 4f shell in the core, so the edges leave out any 4f levels.", "By our own rule, a cell is partly crystallised if its cations' strongest Bragg peak is over half a perfect crystal's. Glassy ones have 0.15 to 0.4 of it, and some lie between.", "The hybrid's gaps of these glasses can miss those of real films by about 2 eV either way. Silica's is 9.9 eV against a measured 8.9 (Afanas'ev and Stesmans, 2000)."], "against_photoemission": "This very pair wasn't compared. In the check's Al₂O₃ on InAlAs₂, the insulator's conduction edge over the channel's valence edge is 0.50 eV below one group's measured value, and the barrier for holes is 1.56 eV above what follows from that group's gap of the insulator. This design may miss by another amount.", "this_stack": {"electron_barrier_ev": 1.939, "hole_barrier_ev": 3.85, "r2scan_gap_at_one_k_point_ev": 1.713}, "mean_of_all_stacks": {"electron_barrier_ev": 2.057, "hole_barrier_ev": 3.732, "percent_with_a_gap": 100.0}, "partly_crystallised": false, "strongest_bragg_peak_of_the_cations": 0.167, "mean_atom_of_the_channel_faces": {"bonds_to_insulator_anions": 2.125, "bonds_to_insulator_cations": 0.375, "bonds_along_the_face": 0.0, "share_with_under_four_bonds": 0.062}, "largest_force_left_ev_angstrom": 0.126, "quench_ps": 13.8, "structure_from_learned_potential": {"lattice_angstrom": [[11.771, 0.0, 0.0], [0.0, 11.771, 0.0], [0.0, 0.0, 31.99]], "sites_fractional": [["Al", 0.0059, 0.0872, 0.475], ["In", 0.238, 0.249, 0.4466], ["Al", 0.9721, 0.4992, 0.4544], ["In", 0.2765, 0.7554, 0.4734], ["Al", 0.5164, 0.0333, 0.4681], ["In", 0.7542, 0.2399, 0.4661], ["Al", 0.5244, 0.5115, 0.46], ["In", 0.7427, 0.7401, 0.4506], ["As", 0.0976, 0.3772, 0.4087], ["As", 0.3917, 0.1235, 0.414], ["As", 0.1145, 0.8766, 0.4268], ["As", 0.3895, 0.6278, 0.417], ["As", 0.6193, 0.3671, 0.4165], ["As", 0.8889, 0.1327, 0.413], ["As", 0.6032, 0.8846, 0.4182], ["As", 0.8864, 0.633, 0.4051], ["Al", 0.9975, 0.2479, 0.3643], ["In", 0.2437, 0.9888, 0.3722], ["Al", 0.0139, 0.763, 0.3696], ["In", 0.2512, 0.5044, 0.3696], ["Al", 0.5031, 0.2519, 0.3681], ["In", 0.7499, 0.9987, 0.3699], ["Al", 0.4978, 0.7512, 0.3692], ["In", 0.7457, 0.4951, 0.3675], ["As", 0.1142, 0.125, 0.322], ["As", 0.3858, 0.375, 0.322], ["As", 0.1142, 0.625, 0.322], ["As", 0.3858, 0.875, 0.322], ["As", 0.6142, 0.125, 0.322], ["As", 0.8858, 0.375, 0.322], ["As", 0.6142, 0.625, 0.322], ["As", 0.8858, 0.875, 0.322], ["Al", 0.0, 0.0, 0.276], ["In", 0.25, 0.25, 0.276], ["Al", 0.0, 0.5, 0.276], ["In", 0.25, 0.75, 0.276], ["Al", 0.5, 0.0, 0.276], ["In", 0.75, 0.25, 0.276], ["Al", 0.5, 0.5, 0.276], ["In", 0.75, 0.75, 0.276], ["As", 0.1142, 0.375, 0.23], ["As", 0.3858, 0.125, 0.23], ["As", 0.1142, 0.875, 0.23], ["As", 0.3858, 0.625, 0.23], ["As", 0.6142, 0.375, 0.23], ["As", 0.8858, 0.125, 0.23], ["As", 0.6142, 0.875, 0.23], ["As", 0.8858, 0.625, 0.23], ["Al", 0.0, 0.25, 0.184], ["In", 0.25, 0.0, 0.184], ["Al", 0.0, 0.75, 0.184], ["In", 0.25, 0.5, 0.184], ["Al", 0.5, 0.25, 0.184], ["In", 0.75, 0.0, 0.184], ["Al", 0.5, 0.75, 0.184], ["In", 0.75, 0.5, 0.184], ["As", 0.1142, 0.125, 0.138], ["As", 0.3858, 0.375, 0.138], ["As", 0.1142, 0.625, 0.138], ["As", 0.3858, 0.875, 0.138], ["As", 0.6142, 0.125, 0.138], ["As", 0.8858, 0.375, 0.138], ["As", 0.6142, 0.625, 0.138], ["As", 0.8858, 0.875, 0.138], ["Al", 0.0048, 0.9999, 0.0928], ["In", 0.2522, 0.25, 0.0939], ["Al", 0.9934, 0.5064, 0.0943], ["In", 0.2508, 0.7534, 0.0894], ["Al", 0.5029, 0.9997, 0.0925], ["In", 0.744, 0.2543, 0.0919], ["Al", 0.4963, 0.5073, 0.0889], ["In", 0.7465, 0.7496, 0.0913], ["As", 0.1158, 0.3849, 0.0537], ["As", 0.3937, 0.1324, 0.0498], ["As", 0.1214, 0.8885, 0.0423], ["As", 0.3827, 0.6341, 0.0376], ["As", 0.6222, 0.3887, 0.0435], ["As", 0.8946, 0.132, 0.0513], ["As", 0.6175, 0.8798, 0.0432], ["As", 0.8858, 0.6286, 0.0451], ["Al", 0.0123, 0.2589, 0.0071], ["In", 0.2742, 0.0116, 0.9986], ["Al", 0.9954, 0.7636, 0.0004], ["In", 0.1954, 0.5371, 0.0024], ["Al", 0.4786, 0.2822, 0.0043], ["In", 0.783, 0.9911, 0.0053], ["Al", 0.4849, 0.7869, 0.9926], ["In", 0.7877, 0.4765, 0.9961], ["O", 0.9832, 0.5226, 0.901], ["Al", 0.2908, 0.0507, 0.6948], ["Al", 0.7649, 0.5544, 0.5076], ["O", 0.1378, 0.1385, 0.4905], ["Al", 0.2502, 0.8545, 0.6371], ["O", 0.8996, 0.8613, 0.9753], ["O", 0.3721, 0.867, 0.9734], ["Al", 0.2423, 0.6617, 0.7601], ["Al", 0.8706, 0.212, 0.7642], ["O", 0.5446, 0.6906, 0.8038], ["O", 0.2943, 0.1924, 0.5652], ["Al", 0.099, 0.8679, 0.7197], ["Al", 0.8975, 0.8131, 0.6528], ["Al", 0.3788, 0.9104, 0.5431], ["O", 0.5789, 0.4486, 0.6068], ["O", 0.1372, 0.788, 0.6125], ["O", 0.8577, 0.1405, 0.5936], ["O", 0.0174, 0.9984, 0.7297], ["O", 0.7608, 0.124, 0.9603], ["Al", 0.2175, 0.1784, 0.7846], ["Al", 0.9219, 0.0625, 0.6903], ["O", 0.9399, 0.3732, 0.9809], ["Er", 0.4777, 0.066, 0.7749], ["O", 0.3615, 0.7537, 0.6514], ["O", 0.3551, 0.4802, 0.8411], ["O", 0.4432, 0.4565, 0.501], ["Al", 0.0291, 0.6746, 0.6011], ["Al", 0.0598, 0.6547, 0.9151], ["Al", 0.8008, 0.7836, 0.5573], ["O", 0.5279, 0.2765, 0.5456], ["Al", 0.5225, 0.6148, 0.7581], ["O", 0.4911, 0.0952, 0.6053], ["O", 0.1283, 0.0634, 0.8033], ["O", 0.9842, 0.5151, 0.723], ["O", 0.7482, 0.2738, 0.5319], ["Al", 0.2834, 0.4268, 0.796], ["O", 0.5135, 0.309, 0.8222], ["Al", 0.0101, 0.3975, 0.9319], ["O", 0.4403, 0.8025, 0.5033], ["Al", 0.0695, 0.419, 0.7654], ["O", 0.0593, 0.3975, 0.6468], ["O", 0.6715, 0.2425, 0.6055], ["O", 0.5489, 0.8637, 0.869], ["Al", 0.2242, 0.056, 0.8483], ["O", 0.8504, 0.663, 0.7563], ["O", 0.7358, 0.8288, 0.802], ["Al", 0.6553, 0.7321, 0.6794], ["O", 0.0172, 0.7961, 0.9034], ["O", 0.5511, 0.2339, 0.7375], ["Al", 0.3855, 0.3128, 0.5385], ["Al", 0.3752, 0.5382, 0.5392], ["O", 0.9711, 0.1858, 0.6656], ["O", 0.4012, 0.7196, 0.8806], ["O", 0.356, 0.4253, 0.5762], ["O", 0.7791, 0.8789, 0.897], ["Al", 0.3405, 0.1033, 0.6058], ["O", 0.2628, 0.3203, 0.506], ["O", 0.6294, 0.1138, 0.6761], ["Er", 0.3267, 0.3119, 0.6975], ["Al", 0.5272, 0.3515, 0.7696], ["Al", 0.1195, 0.8586, 0.5596], ["O", 0.8561, 0.4564, 0.4841], ["Al", 0.8478, 0.156, 0.9165], ["O", 0.6642, 0.7232, 0.5655], ["Al", 0.3362, 0.626, 0.6829], ["O", 0.4793, 0.8448, 0.579], ["O", 0.3827, 0.3859, 0.758], ["O", 0.1688, 0.1434, 0.8853], ["O", 0.9894, 0.2868, 0.7445], ["Er", 0.1221, 0.7915, 0.8359], ["O", 0.2397, 0.8736, 0.5272], ["O", 0.1784, 0.3189, 0.7948], ["O", 0.385, 0.6374, 0.736], ["O", 0.0291, 0.9708, 0.5678], ["O", 0.1833, 0.5301, 0.7793], ["O", 0.605, 0.7148, 0.7295], ["O", 0.3826, 0.3257, 0.9011], ["Al", 0.6161, 0.5849, 0.5883], ["O", 0.4697, 0.8875, 0.7929], ["Al", 0.1718, 0.2255, 0.5343], ["Al", 0.8688, 0.7591, 0.7982], ["Al", 0.0175, 0.4002, 0.5942], ["O", 0.9507, 0.041, 0.9138], ["O", 0.3004, 0.9571, 0.6005], ["Al", 0.0327, 0.3019, 0.6903], ["Al", 0.4791, 0.4019, 0.8658], ["O", 0.6399, 0.5973, 0.478], ["O", 0.5954, 0.4845, 0.7622], ["Al", 0.9227, 0.652, 0.7067], ["O", 0.2538, 0.9178, 0.8639], ["Al", 0.9975, 0.0154, 0.7852], ["O", 0.8758, 0.3532, 0.5948], ["Al", 0.0666, 0.1459, 0.9215], ["Al", 0.4498, 0.7799, 0.8307], ["O", 0.1546, 0.385, 0.7118], ["O", 0.5331, 0.2042, 0.962], ["O", 0.2643, 0.1524, 0.7343], ["Al", 0.8144, 0.2533, 0.6306], ["Al", 0.8976, 0.9984, 0.5891], ["O", 0.4287, 0.0097, 0.7057], ["Al", 0.5715, 0.9836, 0.6931], ["O", 0.6244, 0.335, 0.8843], ["Al", 0.5306, 0.7465, 0.5406], ["Er", 0.4028, 0.9306, 0.9091], ["O", 0.0014, 0.6164, 0.6528], ["O", 0.9578, 0.8849, 0.8066], ["O", 0.7833, 0.9313, 0.5624], ["O", 0.4576, 0.2956, 0.6492], ["Al", 0.8927, 0.2391, 0.5517], ["O", 0.5906, 0.863, 0.661], ["O", 0.8173, 0.1171, 0.7249], ["O", 0.8934, 0.9623, 0.6482], ["Al", 0.4963, 0.7857, 0.6279], ["Al", 0.441, 0.4244, 0.6223], ["O", 0.6246, 0.1046, 0.8139], ["Al", 0.6927, 0.4688, 0.8894], ["O", 0.1675, 0.6456, 0.8782], ["O", 0.1535, 0.7894, 0.7619], ["O", 0.9517, 0.6773, 0.8336], ["Al", 0.6947, 0.2161, 0.7149], ["O", 0.1592, 0.4247, 0.9441], ["Al", 0.6045, 0.2073, 0.8537], ["Al", 0.4172, 0.1946, 0.9245], ["Al", 0.3033, 0.6138, 0.8615], ["Al", 0.1149, 0.6013, 0.5286], ["Er", 0.7915, 0.4804, 0.7746], ["Al", 0.5598, 0.1939, 0.6374], ["O", 0.8961, 0.7579, 0.6011], ["O", 0.5533, 0.5319, 0.8848], ["O", 0.512, 0.1258, 0.8897], ["Al", 0.4795, 0.6311, 0.915], ["Al", 0.9146, 0.8914, 0.9204], ["O", 0.1951, 0.6243, 0.7001], ["O", 0.0759, 0.6604, 0.9708], ["O", 0.3549, 0.5522, 0.926], ["O", 0.8945, 0.1104, 0.8036], ["Al", 0.6048, 0.8242, 0.7722], ["O", 0.7633, 0.3028, 0.6782], ["O", 0.6387, 0.106, 0.4822], ["O", 0.0611, 0.5351, 0.5759], ["O", 0.0902, 0.169, 0.9747], ["O", 0.3662, 0.4941, 0.662], ["O", 0.2623, 0.6243, 0.5261], ["O", 0.2077, 0.9232, 0.6854], ["O", 0.9889, 0.7916, 0.6972], ["O", 0.6258, 0.9509, 0.7419], ["O", 0.0506, 0.2868, 0.558], ["Er", 0.7581, 0.9937, 0.8326], ["O", 0.3324, 0.0822, 0.9415], ["Al", 0.6505, 0.3573, 0.5661], ["O", 0.7532, 0.5022, 0.9362], ["O", 0.5815, 0.6604, 0.6385], ["O", 0.4599, 0.0216, 0.5195], ["Al", 0.9294, 0.5351, 0.8482], ["O", 0.2821, 0.1472, 0.6539], ["O", 0.0538, 0.7291, 0.5457], ["Al", 0.626, 0.1087, 0.9323], ["O", 0.8219, 0.699, 0.5113], ["O", 0.9096, 0.144, 0.5092], ["O", 0.3292, 0.1236, 0.8167], ["O", 0.9607, 0.2602, 0.911], ["Al", 0.6383, 0.85, 0.9122], ["O", 0.0815, 0.5564, 0.4807], ["O", 0.3656, 0.3583, 0.984], ["O", 0.8002, 0.7183, 0.6766], ["O", 0.753, 0.3007, 0.7648], ["Er", 0.6232, 0.1076, 0.5507], ["Al", 0.3101, 0.4131, 0.9376], ["O", 0.5581, 0.7349, 0.9451], ["O", 0.7292, 0.1355, 0.8839], ["O", 0.7072, 0.5006, 0.5537], ["O", 0.5927, 0.9646, 0.943], ["O", 0.4815, 0.6194, 0.5628], ["O", 0.9651, 0.4478, 0.8055], ["Al", 0.0923, 0.519, 0.682], ["O", 0.7807, 0.5041, 0.8459], ["O", 0.3004, 0.7029, 0.8137]]}, "structure_after_r2scan": {"lattice_angstrom": [[11.771, 0.0, 0.0], [0.0, 11.771, 0.0], [0.0, 0.0, 31.99]], "sites_fractional": [["Al", 0.9967, 0.0701, 0.473], ["In", 0.2295, 0.2438, 0.447], ["Al", 0.9603, 0.4932, 0.4535], ["In", 0.2601, 0.7369, 0.4738], ["Al", 0.5047, 0.0216, 0.4661], ["In", 0.7382, 0.2296, 0.4643], ["Al", 0.513, 0.5084, 0.457], ["In", 0.7339, 0.7334, 0.4503], ["As", 0.0926, 0.3739, 0.4089], ["As", 0.3843, 0.1211, 0.4138], ["As", 0.1064, 0.871, 0.4275], ["As", 0.3803, 0.6264, 0.415], ["As", 0.6113, 0.3622, 0.4154], ["As", 0.8818, 0.1307, 0.4127], ["As", 0.5977, 0.8779, 0.4171], ["As", 0.8794, 0.6304, 0.4048], ["Al", 0.9934, 0.2445, 0.3644], ["In", 0.2382, 0.9854, 0.3725], ["Al", 0.0082, 0.7591, 0.3695], ["In", 0.2466, 0.4992, 0.3691], ["Al", 0.4977, 0.2476, 0.3675], ["In", 0.7459, 0.9949, 0.3699], ["Al", 0.4933, 0.7469, 0.3683], ["In", 0.741, 0.4899, 0.3675], ["As", 0.1142, 0.125, 0.322], ["As", 0.3858, 0.375, 0.322], ["As", 0.1142, 0.625, 0.322], ["As", 0.3858, 0.875, 0.322], ["As", 0.6142, 0.125, 0.322], ["As", 0.8858, 0.375, 0.322], ["As", 0.6142, 0.625, 0.322], ["As", 0.8858, 0.875, 0.322], ["Al", 0.0, 0.0, 0.276], ["In", 0.25, 0.25, 0.276], ["Al", 0.0, 0.5, 0.276], ["In", 0.25, 0.75, 0.276], ["Al", 0.5, 0.0, 0.276], ["In", 0.75, 0.25, 0.276], ["Al", 0.5, 0.5, 0.276], ["In", 0.75, 0.75, 0.276], ["As", 0.1142, 0.375, 0.23], ["As", 0.3858, 0.125, 0.23], ["As", 0.1142, 0.875, 0.23], ["As", 0.3858, 0.625, 0.23], ["As", 0.6142, 0.375, 0.23], ["As", 0.8858, 0.125, 0.23], ["As", 0.6142, 0.875, 0.23], ["As", 0.8858, 0.625, 0.23], ["Al", 0.0, 0.25, 0.184], ["In", 0.25, 0.0, 0.184], ["Al", 0.0, 0.75, 0.184], ["In", 0.25, 0.5, 0.184], ["Al", 0.5, 0.25, 0.184], ["In", 0.75, 0.0, 0.184], ["Al", 0.5, 0.75, 0.184], ["In", 0.75, 0.5, 0.184], ["As", 0.1142, 0.125, 0.138], ["As", 0.3858, 0.375, 0.138], ["As", 0.1142, 0.625, 0.138], ["As", 0.3858, 0.875, 0.138], ["As", 0.6142, 0.125, 0.138], ["As", 0.8858, 0.375, 0.138], ["As", 0.6142, 0.625, 0.138], ["As", 0.8858, 0.875, 0.138], ["Al", 0.0068, 0.9965, 0.0932], ["In", 0.2501, 0.2521, 0.0932], ["Al", 0.0032, 0.4977, 0.0915], ["In", 0.2535, 0.7501, 0.0904], ["Al", 0.5069, 0.9938, 0.0932], ["In", 0.7451, 0.252, 0.0923], ["Al", 0.4972, 0.5057, 0.0892], ["In", 0.7517, 0.7423, 0.091], ["As", 0.1302, 0.3875, 0.0452], ["As", 0.3838, 0.1145, 0.0525], ["As", 0.1148, 0.8748, 0.0423], ["As", 0.4003, 0.6472, 0.0405], ["As", 0.6131, 0.377, 0.0428], ["As", 0.8992, 0.1317, 0.0521], ["As", 0.6221, 0.8746, 0.0433], ["As", 0.8843, 0.6141, 0.0434], ["Al", 0.0155, 0.25, 0.0046], ["In", 0.2638, 0.9968, 0.9993], ["Al", 0.9944, 0.7462, 0.9989], ["In", 0.2283, 0.5577, 0.0001], ["Al", 0.4767, 0.2502, 0.007], ["In", 0.7963, 0.9776, 0.0095], ["Al", 0.4994, 0.8092, 0.9839], ["In", 0.7822, 0.4593, 0.9955], ["O", 0.9677, 0.5023, 0.9004], ["Al", 0.2717, 0.0299, 0.6954], ["Al", 0.7502, 0.5434, 0.5058], ["O", 0.1271, 0.1278, 0.4879], ["Al", 0.2332, 0.8315, 0.6392], ["O", 0.8967, 0.8427, 0.9742], ["O", 0.3628, 0.8542, 0.97], ["Al", 0.2232, 0.6381, 0.7585], ["Al", 0.8562, 0.1914, 0.7631], ["O", 0.5262, 0.6691, 0.8043], ["O", 0.2752, 0.1689, 0.5659], ["Al", 0.0798, 0.8428, 0.7202], ["Al", 0.878, 0.7913, 0.6534], ["Al", 0.3679, 0.8901, 0.5406], ["O", 0.5677, 0.4274, 0.6056], ["O", 0.121, 0.7658, 0.6142], ["O", 0.8474, 0.1256, 0.5951], ["O", 0.9972, 0.9689, 0.7312], ["O", 0.7514, 0.0854, 0.9598], ["Al", 0.199, 0.155, 0.7839], ["Al", 0.9128, 0.0386, 0.6904], ["O", 0.9308, 0.3552, 0.9787], ["Er", 0.4636, 0.0408, 0.7753], ["O", 0.3448, 0.73, 0.6514], ["O", 0.3394, 0.4557, 0.8388], ["O", 0.4313, 0.4524, 0.4964], ["Al", 0.0126, 0.6545, 0.6018], ["Al", 0.0488, 0.6318, 0.9137], ["Al", 0.785, 0.7687, 0.5579], ["O", 0.5122, 0.2573, 0.542], ["Al", 0.5056, 0.5915, 0.7589], ["O", 0.4728, 0.0756, 0.6026], ["O", 0.1103, 0.0386, 0.8021], ["O", 0.9723, 0.4957, 0.724], ["O", 0.7355, 0.2532, 0.5306], ["Al", 0.2672, 0.3993, 0.7943], ["O", 0.4954, 0.2796, 0.8218], ["Al", 0.995, 0.3717, 0.9285], ["O", 0.4272, 0.7827, 0.5025], ["Al", 0.0499, 0.3983, 0.7657], ["O", 0.0393, 0.3729, 0.6471], ["O", 0.6502, 0.2207, 0.6023], ["O", 0.5209, 0.8409, 0.8696], ["Al", 0.2077, 0.0279, 0.846], ["O", 0.8289, 0.6369, 0.7565], ["O", 0.7175, 0.8084, 0.802], ["Al", 0.6363, 0.7104, 0.6795], ["O", 0.0015, 0.7715, 0.9004], ["O", 0.5395, 0.2068, 0.7375], ["Al", 0.3671, 0.283, 0.5421], ["Al", 0.3627, 0.5167, 0.5376], ["O", 0.9917, 0.146, 0.6689], ["O", 0.3827, 0.6768, 0.8797], ["O", 0.3472, 0.4039, 0.5756], ["O", 0.7602, 0.8535, 0.8958], ["Al", 0.3224, 0.079, 0.6066], ["O", 0.2507, 0.3044, 0.5081], ["O", 0.6123, 0.0902, 0.6744], ["Er", 0.3112, 0.2878, 0.6964], ["Al", 0.5115, 0.3242, 0.7695], ["Al", 0.107, 0.8404, 0.5618], ["O", 0.8422, 0.4475, 0.4815], ["Al", 0.8324, 0.1272, 0.916], ["O", 0.6492, 0.7048, 0.5654], ["Al", 0.3209, 0.6022, 0.6827], ["O", 0.4623, 0.8248, 0.5785], ["O", 0.3668, 0.3563, 0.7567], ["O", 0.152, 0.112, 0.8833], ["O", 0.975, 0.2669, 0.7438], ["Er", 0.1017, 0.7676, 0.8351], ["O", 0.226, 0.8561, 0.5282], ["O", 0.1601, 0.2952, 0.7947], ["O", 0.3684, 0.6116, 0.7358], ["O", 0.0149, 0.951, 0.5701], ["O", 0.1684, 0.5062, 0.7793], ["O", 0.5861, 0.6924, 0.7298], ["O", 0.3694, 0.3024, 0.8993], ["Al", 0.6018, 0.5653, 0.5875], ["O", 0.4519, 0.865, 0.793], ["Al", 0.1551, 0.2074, 0.5338], ["Al", 0.8489, 0.7353, 0.7981], ["Al", 0.9993, 0.3812, 0.5944], ["O", 0.9359, 0.0148, 0.9108], ["O", 0.2817, 0.9347, 0.6033], ["Al", 0.0282, 0.2728, 0.6904], ["Al", 0.4629, 0.3748, 0.8649], ["O", 0.6297, 0.5917, 0.4752], ["O", 0.5775, 0.46, 0.763], ["Al", 0.9045, 0.628, 0.707], ["O", 0.2402, 0.8902, 0.8618], ["Al", 0.9782, 0.9903, 0.7857], ["O", 0.8566, 0.3378, 0.5925], ["Al", 0.0513, 0.1229, 0.9198], ["Al", 0.4304, 0.7579, 0.8319], ["O", 0.1435, 0.3635, 0.7107], ["O", 0.5349, 0.1714, 0.9657], ["O", 0.2414, 0.1345, 0.7329], ["Al", 0.7875, 0.2401, 0.6263], ["Al", 0.883, 0.9817, 0.5906], ["O", 0.4103, 0.9896, 0.7067], ["Al", 0.5528, 0.9623, 0.6933], ["O", 0.61, 0.3086, 0.8826], ["Al", 0.5154, 0.7262, 0.5404], ["Er", 0.3825, 0.9263, 0.9077], ["O", 0.9833, 0.5917, 0.6527], ["O", 0.9391, 0.8608, 0.8079], ["O", 0.7676, 0.9167, 0.5634], ["O", 0.445, 0.2752, 0.6489], ["Al", 0.8804, 0.2173, 0.5505], ["O", 0.571, 0.8414, 0.6612], ["O", 0.8052, 0.0983, 0.7226], ["O", 0.8752, 0.9406, 0.6486], ["Al", 0.4785, 0.7644, 0.6274], ["Al", 0.4301, 0.4046, 0.6225], ["O", 0.6054, 0.0746, 0.8159], ["Al", 0.6732, 0.4432, 0.8903], ["O", 0.1517, 0.6199, 0.8748], ["O", 0.1303, 0.762, 0.7621], ["O", 0.9334, 0.6532, 0.8323], ["Al", 0.6806, 0.1927, 0.7132], ["O", 0.1424, 0.3787, 0.935], ["Al", 0.5843, 0.177, 0.8558], ["Al", 0.4071, 0.1839, 0.9322], ["Al", 0.2831, 0.5906, 0.8535], ["Al", 0.1016, 0.5845, 0.5297], ["Er", 0.7705, 0.4582, 0.777], ["Al", 0.5422, 0.1701, 0.636], ["O", 0.8788, 0.737, 0.6015], ["O", 0.5296, 0.5007, 0.889], ["O", 0.4947, 0.0997, 0.8944], ["Al", 0.4546, 0.6011, 0.9193], ["Al", 0.8988, 0.8664, 0.9189], ["O", 0.1794, 0.6021, 0.6995], ["O", 0.0807, 0.649, 0.9681], ["O", 0.3386, 0.5219, 0.9429], ["O", 0.8736, 0.086, 0.8022], ["Al", 0.5856, 0.8023, 0.7726], ["O", 0.7485, 0.2782, 0.6756], ["O", 0.6266, 0.093, 0.4813], ["O", 0.0461, 0.5154, 0.5761], ["O", 0.0761, 0.1462, 0.9727], ["O", 0.3512, 0.4712, 0.6614], ["O", 0.2491, 0.6052, 0.5267], ["O", 0.1906, 0.9001, 0.6872], ["O", 0.9701, 0.7673, 0.697], ["O", 0.6075, 0.9295, 0.7419], ["O", 0.0346, 0.2697, 0.5574], ["Er", 0.7439, 0.9713, 0.833], ["O", 0.3174, 0.068, 0.9429], ["Al", 0.6339, 0.339, 0.5626], ["O", 0.7414, 0.4759, 0.9354], ["O", 0.5646, 0.6394, 0.6379], ["O", 0.4483, 0.0034, 0.5174], ["Al", 0.9096, 0.5132, 0.8485], ["O", 0.2713, 0.1278, 0.6546], ["O", 0.041, 0.7115, 0.547], ["Al", 0.6132, 0.073, 0.9349], ["O", 0.808, 0.6878, 0.5113], ["O", 0.9023, 0.1191, 0.5097], ["O", 0.3123, 0.0955, 0.8141], ["O", 0.9407, 0.2335, 0.9091], ["Al", 0.619, 0.8174, 0.9092], ["O", 0.0689, 0.5493, 0.4805], ["O", 0.3596, 0.2935, 0.9763], ["O", 0.7812, 0.6949, 0.6768], ["O", 0.7396, 0.2814, 0.7628], ["Er", 0.6062, 0.0898, 0.5484], ["Al", 0.2891, 0.3773, 0.9379], ["O", 0.5472, 0.7083, 0.9427], ["O", 0.7105, 0.1045, 0.885], ["O", 0.6871, 0.4826, 0.5499], ["O", 0.5715, 0.9249, 0.9456], ["O", 0.4669, 0.5993, 0.5626], ["O", 0.9443, 0.4249, 0.8058], ["Al", 0.0757, 0.4953, 0.682], ["O", 0.7596, 0.4822, 0.846], ["O", 0.2832, 0.6855, 0.8106]]}, "definitions": "The barrier for holes is the channel's valence edge less the insulator's, and that for electrons is the insulator's conduction edge less the channel's. By our own rule, the glass's valence edge passes over one filled level for every 20 anions, which in oxides usually puts it 0.2 to 0.7 eV under the highest, and with nitrogen can put it further. Its conduction edge passes over up to as many empty levels that are spread over fewer than ten atoms.", "run_times": ["r²SCAN and HSE06 on the channel's crystal in our DFT code (8 atoms): 322 s on 16 vCPUs (Intel Xeon).", "melt, quench and vibrations of the glass with PET-MAD, 6 runs (120 atoms): 1,157 to 2,822 s each on 4 vCPUs (AMD EPYC, Intel Xeon).", "r²SCAN relaxation of the glass in our DFT code, 6 runs (120 atoms): 134 to 721 s each on 16 vCPUs (AMD EPYC, Intel Xeon).", "levels of the glass in our DFT code, once with HSE06 and twice with dielectric-dependent PBE0, 6 runs (120 atoms): 161 to 387 s each on 16 vCPUs (AMD EPYC, Intel Xeon).", "melt and quench of the insulator on the channel with PET-MAD, 10 runs (265 atoms): 806 to 1,830 s each on 16 vCPUs (AMD EPYC, Intel Xeon).", "r²SCAN relaxation of the stack in our DFT code, 10 runs (265 atoms): 168 to 644 s each on 16 vCPUs (AMD EPYC, Intel Xeon)."]}